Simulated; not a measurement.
{"formula": "AgTe", "space_group": "Pnma", "property": "a calculation that gave no result", "of": "the paramagnet's gap, local moments and mass enhancement, from its d electrons' repulsion", "method": {"name": "DFT+DMFT, starting from the crystal as relaxed in r²SCAN+rVV10", "program": "Quantum ESPRESSO 7.5", "settings": {"double_counting": "fixed", "bands": "pbesol", "kelvin": 600, "anion_u": true}, "in_general": "Dynamical mean-field theory solves open d shells' density–density repulsion by quantum Monte Carlo, without magnetic order, spin–orbit coupling or correlations between atoms. It starts from DFT, with a fixed U lowering anions' p levels. U is from linear response (±0.5 eV), and J 70% of the atom's. Gaps are mostly within 1 eV of measurement (Fe₂O₃'s is nearly doubled), γ within about threefold. Some Mott insulators stay metallic. This calculation starts from PBEsol's bands. In our tests its gaps on r²SCAN's and PBEsol's bands differed by up to about 0.8 eV, either way. On r²SCAN's its γ was lower in 9 of 10 metals, typically by 15%, and so further below measurement in 8. On r²SCAN's bands over a third of the high-spin oxides of Mn, Fe and Co didn't settle, and so got no values. On PBEsol's, the fluoride MnF₂'s gap is 2 to 4 eV too narrow. Quantum ESPRESSO gives the bands and U. TRIQS gives the orbitals and lattice sums, and w2dynamics the Monte Carlo, which TRIQS repeats. Our own scripts run the loop, fit the self-energy, and derive gaps, masses and γ."}, "notes": ["Its times may leave out other runs that it had begun."], "structure": {"cell": {"a": 19.889, "b": 8.942, "c": 4.656}, "sites": [["Ag", "4c", 0.0579, 0.25, 0.2106], ["Ag", "4c", 0.3457, 0.25, 0.2152], ["Ag", "8d", 0.0688, 0.0039, 0.6088], ["Te", "4c", 0.2402, 0.25, 0.8106], ["Te", "4c", 0.4747, 0.25, 0.7989], ["Te", "8d", 0.1586, 0.0227, 0.069]], "relaxed_in": "r²SCAN+rVV10", "starting_structure": "a measured one from the Crystallography Open Database"}, "notes_on_the_results": {"notes": ["In PBEsol without spin, the d shells of Ag1, Ag2 and Ag3 have under 0.25 states in the nearest 1.5 eV of the filled bands or of the empty ones. That is this method's cut-off, so it finds no open shell to correlate."]}, "run_times": {"this_calculation": ["Quantum ESPRESSO, PBEsol ground state with its orbital projections (32 atoms): 3.2 min on 16 vCPUs (Intel Xeon)."]}}